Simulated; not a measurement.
{"formula": "Y3CuGa3Ge2", "space_group": "P-62m", "property": "Bader charges", "method": {"name": "r²SCAN, with Bader's analysis of the density", "program": "our DFT code", "known_error": "In our tests on over 100 crystals, our DFT code's and VASP's mean charges of an element differed by 0.01 e in the median, and by about 0.3 e at most, in perchlorates, where our DFT code's match a calculation with all the electrons."}, "notes": ["A Bader charge is not an oxidation state: in a salt it's usually smaller, and in an alloy it also counts how the atoms share the space.", "Our own script averages the atoms' charges, and gives any maximum of the density on a bond between two like atoms of a non-metal or metalloid to those atoms.", "Electrons between the atoms, as in an electride, count as an atom's unless the density has a maximum there."], "structure": {"cell": {"a": 7.021, "c": 4.131}, "sites": [["Y", "3f", 0.3988, 0, 0], ["Cu", "1a", 0, 0, 0], ["Ga", "3g", 0.7674, 0, 0.5], ["Ge", "2d", "1/3", "2/3", 0.5]], "relaxed_in": "r²SCAN", "starting_structure": "a calculated one from the Alexandria database"}, "values": {"mean_charges_e": {"Y": 1.59, "Cu": -0.67, "Ga": -0.36, "Ge": -1.51}, "mean_basin_volumes_Å3": {"Y": 15.9, "Cu": 16.6, "Ga": 19.8, "Ge": 26.3}}, "ground_state": {"method": "r²SCAN", "program": "our DFT code", "energy_above_hull_meV_per_atom": 59, "magnetic_order": "none"}, "run_times": {"this_property": ["Our DFT code, r²SCAN single point with Bader charges (9 atoms, 588 k-points): 38 s on 4 vCPUs (AMD EPYC)."]}}